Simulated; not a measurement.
{"formula": "YScO3", "space_group": "Pnma", "property": "point defect", "of": {"defect": "Tm on Y's site"}, "method": {"name": "HSE06 supercell at one k-point, with the atoms held where r²SCAN left them after a search in PBEsol, and corrected for its size, with the 4f electrons of Tm held in the core, as many as Tm³⁺ has", "program": "VASP 6.6.1, with our DFT code for the band gap and the permittivities, and pydefect 0.10.1 for the correction", "known_error": "This sort of defect wasn't checked systematically, but donors' levels deeper than 0.1 eV were 0.3 eV from measured ones on average, and anion vacancies' 0.5 eV; any level at which the 4f shell of Tm gains or loses an electron is missing, and so is any charge that needs one."}, "notes": ["Charges from +2 to −2 were calculated, in a supercell of 80 atoms whose images lie 10.8 Å apart. There, at one mean-value k-point, away from Γ, VASP relaxed 16 defect structures with PBEsol, and then, with r²SCAN, the best at each charge that the defect held. A relaxation stops, often at its first step in the second functional, once it is predicted to gain under 4 meV more in the first or 8 meV in the second, and that gain is counted. One that runs out of steps may have up to 50 meV left. The size correction (after Kumagai and Oba) uses a static permittivity of 21 to 34 by axis.", "An electron that might trap itself beside it wasn't sought.", "The remaining notes are on the crystal's structure and ground state.", "The gap in r²SCAN is typically 20 to 30% too narrow, by our tests."], "caution": "Some of these results are doubtful; see the notes after them.", "values": {"stable_charges": null, "transition_levels": null}, "structure": {"cell": {"a": 5.712, "b": 7.911, "c": 5.421}, "sites": [["Y", "4c", 0.0631, 0.25, 0.4803], ["Sc", "4a", 0, 0, 0], ["O", "4c", 0.4433, 0.25, 0.6292], ["O", "8d", 0.1939, 0.5677, 0.691]], "relaxed_in": "r²SCAN", "starting_structure": "a calculated one from the Materials Project"}, "ground_state": {"method": "r²SCAN", "program": "our DFT code", "energy_above_hull_meV_per_atom": 15, "magnetic_order": "none"}, "notes_on_the_results": {"notes": ["VASP then ran HSE06 on five of the defect's structures and on the perfect cell, with the atoms held. Those are the states that were stable in r²SCAN or might become so, and the hybrid hasn't tested any other charge. The valence-band top is the perfect cell's highest level, moved by r²SCAN's step from its k-point to the true top, and the gap of 6.3 eV is HSE06's by our DFT code.", "Its levels in HSE06 aren't settled, since the study in r²SCAN, with self-interaction taken out, traps a hole on it, and the hybrid binds it less than that study does, and by under 0.6 eV if at all, on a structure from that study.", "Counting from the valence-band top, the study from r²SCAN's energies, in the same gap, has (+2/+1) unsettled at 0.04 eV; (+1/0) at 0.51 eV; (0/−2) at 5.90 eV. That study's energy at a charge of +1 isn't plain r²SCAN's, whose self-interaction tends to spread a carrier. The trapped hole's energy is taken from its orbital, as calculated in the same structure without that carrier. Not all of that study's levels are settled.", "These further numbers aren't settled. By HSE06's own states, at +2, +1, 0, −1 and −2, the metastable (+1/0) lies 0.28 eV above the valence-band top, (+2/0) lies 0.40 eV above the valence-band top and (0/−2) lies 0.30 eV below the conduction-band bottom."]}, "run_times": {"this_property": ["Our DFT code, r²SCAN single point (20 atoms, 36 k-points): 6 s on 4 vCPUs (AMD EPYC).", "Our DFT code, HSE06 single point with band energies (20 atoms, 24 k-points, bands at 1 k-point): 37 s on 16 vCPUs (AMD EPYC).", "Our DFT code, r²SCAN single point with band energies (20 atoms, 90 k-points, bands at 4 k-points): 14 s on 4 vCPUs (AMD EPYC).", "Our DFT code, r²SCAN DFPT Γ-point phonons, permittivity and Born charges with their ground state (20 atoms, 36 k-points, further k-points of its own for the field's response): 38 s on 16 vCPUs (AMD EPYC).", "pydefect, finite-size charge corrections, 29 runs: 1 to 7 s each on 4 vCPUs (AMD EPYC), summing to 81 s.", "Its runs, timed or not, include those on the perfect crystal, and the semilocal search for the defect's structures."]}}